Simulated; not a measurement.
{"material": "amorphous Ga₀.₅Si₀.₅O₁.₀₇N₀.₄₆ on 4H-SiC", "family": "amorphous insulators on GaN and silicon carbide", "design": {"channel": "4H-SiC", "host": "Si", "guest": "Ga", "share": 0.5, "nitrogen": 0.3}, "what": "one cell of amorphous Ga₀.₅Si₀.₅O₁.₀₇N₀.₄₆", "formula": "Ga25N23O53Si25", "method": "Quenched from the melt with the learned potential PET-MAD, which also gave the vibrations, and relaxed with its cell in r²SCAN (our DFT code). The gap with vibrations is from one snapshot, so its difference from the gap at rest is noisy. A gap is at Γ. It passes over one filled level for every 20 anions, and up to as many empty ones that are spread over fewer than ten atoms. The optical permittivity is from r²SCAN in VASP.", "check_against_measurements": {"summary": "Barriers for holes were compared with 18 photoemission values from three groups, mostly of simple oxides on GaN. A change of insulator within one group's values was 0.63 eV off, against 1.03 eV for predicting no change, but among the metal oxides alone it was hardly better than predicting no change. Barriers for electrons failed the same check (1.6 eV off, no better than no change), and oxynitrides, the interface's own dipole and the other properties are unchecked.", "properties": {"barrier for holes": {"bar": "missed, with an error in a change of 0.63 eV, where 0.5 was allowed and predicting no change gives 1.03", "least_change_taken_as_resolved": "0.65 eV"}}, "failed": {"barrier for electrons": "an error in a change of 1.63 eV, against a bar of 0.50 and 1.60 for predicting no change"}}, "known_limit": "Against 12 measured cases on GaN and SiC, ten of this method's conduction edges were within about 0.8 eV, as often high as low. MgO's was about 3 eV too low, and that of an oxide of Al and Ti 1.5 eV too high. So a change in the barrier for electrons between insulators was no better than predicting none.", "caveats": ["By our own rule, a cell is partly crystallised if its cations' strongest Bragg peak is over half a perfect crystal's. Glassy ones have 0.15 to 0.4 of it, and some lie between.", "The hybrid's gaps of these glasses can miss those of real films by about 2 eV either way. Silica's is 9.9 eV against a measured 8.9 (Afanas'ev and Stesmans, 2000), and MgO's barriers on GaN are 2.3 eV for holes and 0.1 for electrons, against a measured 1.2 and 2.8 (Supardan and colleagues, 2019)."], "quench_ps": 13.8, "partly_crystallised": false, "density_g_cm3": 3.541, "optical_permittivity_zz": 3.067, "gap_ev": {"r2scan": 3.011, "hse06": 4.011, "dielectric_dependent_pbe0": 5.443, "dielectric_dependent_pbe0_with_vibrations": 5.045}, "cations": {"Ga": {"anions_around": 4.04, "median_bond_angstrom": 1.895}, "Si": {"anions_around": 4.0, "median_bond_angstrom": 1.65}}, "largest_force_left_ev_angstrom": 0.039, "structure_from_learned_potential": {"lattice_angstrom": [[11.928, 0.0, 0.0], [0.0, 11.928, 0.0], [0.0, 0.0, 11.928]], "sites_fractional": [["Si", 0.5401, 0.6715, 0.7182], ["N", 0.7819, 0.5745, 0.9931], ["O", 0.1755, 0.779, 0.1007], ["O", 0.8741, 0.2031, 0.968], ["O", 0.8525, 0.333, 0.6102], ["Ga", 0.3109, 0.0703, 0.1304], ["O", 0.2387, 0.4836, 0.509], ["Si", 0.5422, 0.4447, 0.6321], ["O", 0.0346, 0.4466, 0.3754], ["Ga", 0.9119, 0.1653, 0.2716], ["Si", 0.9616, 0.3757, 0.2862], ["N", 0.8845, 0.2862, 0.3846], ["O", 0.0057, 0.0401, 0.9324], ["Ga", 0.1301, 0.2739, 0.1091], ["O", 0.7598, 0.1279, 0.7444], ["Ga", 0.4756, 0.0815, 0.2906], ["Ga", 0.0832, 0.8188, 0.4328], ["N", 0.9068, 0.9557, 0.7394], ["Ga", 0.515, 0.265, 0.4614], ["Ga", 0.2742, 0.5053, 0.1849], ["Ga", 0.8347, 0.997, 0.4609], ["Ga", 0.4191, 0.023, 0.7857], ["N", 0.447, 0.7382, 0.8015], ["Si", 0.0943, 0.7179, 0.1959], ["Si", 0.7533, 0.2205, 0.0269], ["O", 0.7648, 0.1739, 0.16], ["O", 0.4849, 0.5662, 0.653], ["Ga", 0.5855, 0.0445, 0.5437], ["Si", 0.9896, 0.174, 0.9059], ["O", 0.1141, 0.9243, 0.6745], ["Ga", 0.8357, 0.5903, 0.1497], ["O", 0.438, 0.6015, 0.3965], ["O", 0.4995, 0.4149, 0.5007], ["O", 0.1693, 0.618, 0.2595], ["N", 0.6271, 0.7403, 0.3934], ["O", 0.1611, 0.4346, 0.1019], ["O", 0.6222, 0.0741, 0.3138], ["Si", 0.7954, 0.4328, 0.6818], ["Ga", 0.3756, 0.279, 0.7211], ["O", 0.2364, 0.0883, 0.5877], ["Si", 0.3177, 0.7868, 0.7679], ["N", 0.0007, 0.7304, 0.6906], ["O", 0.2595, 0.7925, 0.8967], ["Si", 0.8162, 0.442, 0.9458], ["Si", 0.6797, 0.794, 0.5246], ["N", 0.6349, 0.1935, 0.5146], ["O", 0.9517, 0.4365, 0.9499], ["N", 0.1103, 0.6793, 0.4923], ["N", 0.3279, 0.9158, 0.7084], ["O", 0.1245, 0.6036, 0.9362], ["O", 0.9728, 0.1765, 0.7688], ["N", 0.8932, 0.1224, 0.555], ["Ga", 0.1326, 0.5549, 0.4029], ["Si", 0.8813, 0.0978, 0.6992], ["O", 0.5424, 0.0616, 0.6978], ["O", 0.1053, 0.5293, 0.6676], ["O", 0.9655, 0.8896, 0.517], ["O", 0.3868, 0.2424, 0.5616], ["O", 0.2552, 0.1959, 0.3926], ["N", 0.0177, 0.2621, 0.2162], ["Si", 0.5699, 0.0472, 0.0311], ["N", 0.5262, 0.9776, 0.9079], ["Si", 0.7247, 0.6598, 0.8961], ["Ga", 0.256, 0.6729, 0.001], ["Si", 0.3122, 0.2687, 0.2873], ["O", 0.6594, 0.7637, 0.9581], ["Si", 0.3233, 0.1411, 0.4976], ["O", 0.7816, 0.4162, 0.8152], ["N", 0.7006, 0.9345, 0.5201], ["Ga", 0.373, 0.4736, 0.4281], ["O", 0.4248, 0.8094, 0.4798], ["O", 0.2385, 0.0171, 0.0028], ["N", 0.3485, 0.1597, 0.8174], ["O", 0.3437, 0.9927, 0.2629], ["N", 0.0253, 0.8363, 0.9192], ["N", 0.6435, 0.1535, 0.9665], ["O", 0.8164, 0.9214, 0.951], ["Si", 0.1794, 0.4218, 0.6216], ["O", 0.4424, 0.8044, 0.056], ["Ga", 0.2298, 0.1589, 0.9072], ["Ga", 0.7749, 0.2412, 0.4975], ["Ga", 0.3543, 0.9184, 0.4012], ["Si", 0.6788, 0.6894, 0.2667], ["O", 0.0551, 0.8112, 0.2843], ["N", 0.8416, 0.029, 0.3035], ["O", 0.7445, 0.3564, 0.025], ["Ga", 0.7381, 0.8556, 0.0643], ["Si", 0.9895, 0.8796, 0.6538], ["O", 0.5712, 0.6631, 0.1835], ["Ga", 0.039, 0.5096, 0.0488], ["O", 0.2148, 0.9038, 0.4821], ["O", 0.7698, 0.758, 0.1806], ["Ga", 0.9788, 0.2668, 0.5229], ["O", 0.9212, 0.4584, 0.1827], ["O", 0.9943, 0.6506, 0.1263], ["O", 0.1048, 0.3177, 0.581], ["Ga", 0.5127, 0.8205, 0.9221], ["Si", 0.48, 0.7263, 0.3901], ["O", 0.5953, 0.7552, 0.6262], ["Ga", 0.1565, 0.8891, 0.9816], ["O", 0.8719, 0.5435, 0.6607], ["N", 0.6596, 0.9749, 0.1209], ["Si", 0.7208, 0.0529, 0.2253], ["O", 0.6347, 0.6166, 0.803], ["O", 0.5093, 0.3519, 0.7216], ["Si", 0.2295, 0.9558, 0.6141], ["O", 0.7538, 0.5785, 0.2794], ["Si", 0.8618, 0.6753, 0.6769], ["O", 0.4183, 0.7731, 0.2726], ["O", 0.2688, 0.3871, 0.7133], ["O", 0.6763, 0.4557, 0.6217], ["Ga", 0.034, 0.7002, 0.8569], ["N", 0.356, 0.6074, 0.1003], ["N", 0.307, 0.4098, 0.3014], ["Si", 0.9308, 0.9354, 0.885], ["Ga", 0.6383, 0.088, 0.821], ["O", 0.23, 0.709, 0.6957], ["O", 0.45, 0.2398, 0.3154], ["O", 0.8276, 0.703, 0.809], ["Si", 0.1199, 0.6588, 0.6297], ["O", 0.7978, 0.7326, 0.5727], ["N", 0.4316, 0.05, 0.4593], ["N", 0.1076, 0.2346, 0.9557], ["N", 0.2683, 0.2165, 0.163], ["O", 0.4681, 0.0875, 0.1158], ["Si", 0.4462, 0.71, 0.1518]]}, "structure_after_r2scan": {"lattice_angstrom": [[12.024, -0.188, -0.251], [-0.188, 12.255, 0.146], [-0.251, 0.146, 11.515]], "sites_fractional": [["Si", 0.5377, 0.6715, 0.7171], ["N", 0.7747, 0.5685, 0.0014], ["O", 0.1805, 0.7734, 0.1002], ["O", 0.8729, 0.2093, 0.9626], ["O", 0.8496, 0.3371, 0.6099], ["Ga", 0.3131, 0.0771, 0.124], ["O", 0.236, 0.4861, 0.5101], ["Si", 0.5443, 0.449, 0.633], ["O", 0.0394, 0.4415, 0.3796], ["Ga", 0.9144, 0.1657, 0.2714], ["Si", 0.965, 0.3711, 0.2874], ["N", 0.887, 0.2837, 0.3835], ["O", 0.9962, 0.0443, 0.9443], ["Ga", 0.1304, 0.276, 0.1067], ["O", 0.762, 0.1088, 0.7437], ["Ga", 0.4792, 0.0857, 0.2905], ["Ga", 0.0772, 0.8159, 0.432], ["N", 0.9118, 0.9522, 0.739], ["Ga", 0.5175, 0.2707, 0.4659], ["Ga", 0.2732, 0.5033, 0.1818], ["Ga", 0.8349, 0.9957, 0.4622], ["Ga", 0.4161, 0.0274, 0.7856], ["N", 0.4468, 0.7344, 0.7987], ["Si", 0.096, 0.7151, 0.194], ["Si", 0.7544, 0.2207, 0.0226], ["O", 0.7682, 0.1726, 0.1594], ["O", 0.4871, 0.5651, 0.6513], ["Ga", 0.588, 0.0467, 0.5407], ["Si", 0.9861, 0.1731, 0.9069], ["O", 0.1174, 0.9237, 0.6775], ["Ga", 0.8347, 0.5837, 0.1595], ["O", 0.4252, 0.6082, 0.4114], ["O", 0.4951, 0.4151, 0.5001], ["O", 0.1694, 0.616, 0.2599], ["N", 0.6233, 0.7383, 0.3961], ["O", 0.1549, 0.4346, 0.101], ["O", 0.6265, 0.0773, 0.3137], ["Si", 0.7944, 0.4361, 0.6753], ["Ga", 0.3811, 0.2824, 0.7247], ["O", 0.2384, 0.0831, 0.5808], ["Si", 0.3207, 0.7876, 0.7652], ["N", 0.0016, 0.7307, 0.6946], ["O", 0.2622, 0.7933, 0.8947], ["Si", 0.8101, 0.4431, 0.9475], ["Si", 0.6763, 0.7986, 0.5265], ["N", 0.6353, 0.1965, 0.5187], ["O", 0.9441, 0.4431, 0.9472], ["N", 0.0945, 0.6767, 0.4925], ["N", 0.3313, 0.9158, 0.7068], ["O", 0.112, 0.6093, 0.9377], ["O", 0.9718, 0.1709, 0.7651], ["N", 0.8903, 0.1235, 0.5525], ["Ga", 0.1272, 0.5583, 0.4062], ["Si", 0.8812, 0.0886, 0.6976], ["O", 0.537, 0.0657, 0.6931], ["O", 0.1115, 0.5298, 0.6752], ["O", 0.9658, 0.8894, 0.5145], ["O", 0.3923, 0.2381, 0.5646], ["O", 0.2614, 0.1952, 0.3858], ["N", 0.0192, 0.2642, 0.2149], ["Si", 0.5698, 0.0467, 0.0298], ["N", 0.5266, 0.9752, 0.9053], ["Si", 0.7256, 0.6593, 0.9025], ["Ga", 0.2498, 0.6716, 0.9964], ["Si", 0.3201, 0.2699, 0.2808], ["O", 0.6648, 0.7635, 0.9563], ["Si", 0.3287, 0.1392, 0.4957], ["O", 0.7728, 0.4207, 0.8119], ["N", 0.6989, 0.9365, 0.5213], ["Ga", 0.3681, 0.4755, 0.4298], ["O", 0.4288, 0.8159, 0.4744], ["O", 0.2382, 0.0185, 0.9954], ["N", 0.3475, 0.16, 0.8172], ["O", 0.3461, 0.9912, 0.2555], ["N", 0.0283, 0.8427, 0.9241], ["N", 0.6435, 0.1521, 0.962], ["O", 0.8187, 0.9147, 0.9536], ["Si", 0.1815, 0.4261, 0.6292], ["O", 0.4528, 0.7966, 0.0505], ["Ga", 0.2259, 0.1634, 0.9006], ["Ga", 0.7752, 0.2375, 0.4931], ["Ga", 0.3529, 0.9223, 0.4012], ["Si", 0.6776, 0.6866, 0.2715], ["O", 0.0577, 0.8082, 0.2772], ["N", 0.8455, 0.0292, 0.3028], ["O", 0.7439, 0.352, 0.0256], ["Ga", 0.7371, 0.859, 0.0702], ["Si", 0.9923, 0.8779, 0.6569], ["O", 0.5694, 0.6509, 0.1863], ["Ga", 0.0333, 0.5106, 0.0525], ["O", 0.2129, 0.8996, 0.479], ["O", 0.7643, 0.761, 0.1891], ["Ga", 0.9766, 0.2701, 0.5327], ["O", 0.9187, 0.4566, 0.1849], ["O", 0.9902, 0.6486, 0.1265], ["O", 0.103, 0.3222, 0.5954], ["Ga", 0.5195, 0.8208, 0.9162], ["Si", 0.4757, 0.727, 0.3901], ["O", 0.5929, 0.7594, 0.6285], ["Ga", 0.1665, 0.8862, 0.9805], ["O", 0.871, 0.5472, 0.6566], ["N", 0.6597, 0.9745, 0.1213], ["Si", 0.7226, 0.0533, 0.2261], ["O", 0.6377, 0.6196, 0.8015], ["O", 0.5148, 0.357, 0.7273], ["Si", 0.2292, 0.9541, 0.6118], ["O", 0.7567, 0.5825, 0.2914], ["Si", 0.8637, 0.6745, 0.6777], ["O", 0.4184, 0.7648, 0.2638], ["O", 0.2789, 0.3899, 0.718], ["O", 0.6756, 0.4611, 0.6112], ["Ga", 0.0144, 0.7067, 0.8693], ["N", 0.3525, 0.6041, 0.0939], ["N", 0.3143, 0.406, 0.2975], ["Si", 0.9326, 0.9365, 0.8922], ["Ga", 0.6379, 0.0848, 0.8173], ["O", 0.2315, 0.7126, 0.6893], ["O", 0.4553, 0.24, 0.312], ["O", 0.8385, 0.6936, 0.8195], ["Si", 0.1163, 0.6577, 0.6351], ["O", 0.794, 0.7394, 0.5789], ["N", 0.4325, 0.052, 0.4578], ["N", 0.1073, 0.2347, 0.9501], ["N", 0.2727, 0.2198, 0.1515], ["O", 0.471, 0.0899, 0.1116], ["Si", 0.4484, 0.7008, 0.1464]]}, "run_times": ["r²SCAN and HSE06 on the channel's crystal in our DFT code (8 atoms): 8 s on 16 vCPUs (Intel Xeon).", "melt, quench and vibrations of the glass with PET-MAD, 6 runs (126 atoms): 2,041 to 3,072 s each on 4 vCPUs (AMD EPYC).", "r²SCAN relaxation of the glass in our DFT code, 6 runs (126 atoms): 145 to 223 s each on 16 vCPUs (AMD EPYC).", "levels of the glass in our DFT code, once with HSE06 and twice with dielectric-dependent PBE0, 6 runs (126 atoms): 369 to 1,123 s each on 16 vCPUs (AMD EPYC, Intel Xeon).", "melt and quench of the insulator on the channel with PET-MAD, 10 runs (299 atoms): 1,164 to 3,188 s each on 16 vCPUs (AMD EPYC).", "r²SCAN relaxation of the stack in our DFT code, 10 runs (395 atoms): 195 to 670 s each on 16 vCPUs (AMD EPYC, Intel Xeon)."]}